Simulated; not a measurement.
{"film": "amorphous In–Ga–Zn oxide (In:Ga:Zn = 3:1:2)", "defect": "one added H", "method": "Plane-wave PAW DFT in VASP 6.6.1, with the potentials In_d, Ga_d_GW, Zn, O and H, at 450 eV, in a periodic amorphous cell of about 72 metal atoms, made self-consistent at the one k-point (¼, ¼, ¼). Each run begins with a rough one in PBEsol, which in a charged cell gives a BRMIX warning, as it starts from neutral atoms. Every run is a single point at a structure that r²SCAN relaxed in our DFT code, in a cell that a learned potential had quenched. A defect's structure is a minimum from a search about one site. It needn't be the lowest there, nor its charge the stable one. The cell has one defect for about 100 O, and a uniform background cancels any charge. Its O are matched to the perfect film's by the least movement, which also names any vacant site, and a distance from the defect is from the nearest of that site and its H. r²SCAN and LAK are meta-GGAs, and HSE06 is a screened hybrid. A shift is a core electron's binding energy, as XPS sees it, less its element's mean in the perfect cell. An initial-state shift has no hole, and is that of the depth of r²SCAN's 1s level, for the metals too. A shift with the hole comes from the cost in total energy of taking an electron from one atom's O 1s, In 3d, Ga 2p or Zn 2p shell and out of the cell, while the valence electrons relax, without spin, and the atoms and the other core electrons are held. That cost less the 1s level's depth is set against its mean over eight O, or two atoms of that metal, drawn at random from the perfect cell, and the difference is added to the initial-state shift. A defect's cell is aligned with the perfect one on the levels of the half of the atoms that lie furthest from the defect. The atoms described are any hydroxyl's O, the nearest metal to any H on metal and, where electrons are trapped, the nearby metal or pair of metals whose spheres gain most s electrons in r²SCAN. Beside an H, those must also match the metals that hold the electrons in our DFT code. If that leaves no O or no metal, the most changed one is added, which is that within 4 Å whose 1s level the defect moves most, up or down. In, Ga and Zn count as bonded to O within 2.65, 2.35 and 2.5 Å, and to H within 2.45, 2.2 and 2.25, and H to O within 1.3.", "film's_making": "The film is modelled by 7 cubic, periodic and stoichiometric cells of 168 atoms, with no surface and no hydrogen of their own. A learned potential cooled each from a melt, at 10 K/ps from 1,900 to 700 K, at no pressure. 1 more of this film's cells was dropped for beginning to crystallise. r²SCAN relaxed the cells to zero pressure, though a cube keeps a shear stress of about 1 GPa, and aged them: it put a vacancy (neutral, and +2) or a proton at each O, or a hydride beside each metal atom, relaxed, undid that and relaxed again, and kept any form that was over 0.04 eV lower with no O–O or metal–metal bond. A wider search can still find lower ones. A sputtered or ALD film isn't made so, and its structure may differ.", "known_errors": "An initial-state shift can have the wrong sign beside a defect: in our first 450 or so defects, r²SCAN's hole added 0.4 to 1.0 eV at a hydroxyl, and took 0.3 to 1.0 eV from a metal with trapped electrons, 0.2 ± 0.1 from a hydride's metal and 0.1 ± 0.2 from an O beside a vacancy. Beside a charged defect that was alone, with no free carriers, the shifts would be roughly 0.2 eV higher for each positive charge and lower for each negative one, which can be 100% of them, and that isn't added. The few drawn atoms leave the zero of the shifts with a hole unsure by about 0.04 eV, or 8% of a shift of 0.5 eV. In five defects' cells, a cutoff of 600 eV or four k-points moved r²SCAN's shifts by at most 0.01 eV, or 2% of their mean size. Between gases, such shifts were within about 5% of those of PySCF with all electrons, though each metal had only two or three gases. No larger cell was tried, and no second code has repeated a film.", "lab_check": "Against hydroxyls' measured O 1s shifts in eight crystalline hydroxides and oxyhydroxides, r²SCAN's were 14% (0.16 eV) off on average, mostly too small, which passes our bar of 25%. LAK's and HSE06's were 12% off. In amorphous InGaZnO₄, ZnGa₂O₄ and ZnAl₂O₄, seven separations of O 1s from a metal's line, less the same in that metal's own oxide, were 92% (0.23 eV) off in r²SCAN, which misses that bar, though the sources themselves scatter by 0.1 to 0.3 eV. The shifts of metal–metal bonds in GaSe and InSe had the right sign and were 33% too small, but are too few for a test. No shift at a vacancy or a hydride was checked.", "series": "XPS shifts: added H atoms in amorphous In–Ga–Zn oxide (In:Ga:Zn = 3:1:2)", "cell": {"name": "cell 6, site 90", "atoms_with_no_defect": "In36 Ga12 Zn24 O96", "side_Å": 12.86, "film's_density_g/cm³": 6.19}, "charge": "+1", "hydrogen_is": "a hydroxyl", "atoms_within_4_Å_of_the_defect_or_described_below,_by_their_numbers_in_this_cell,_xyz_in_Å": "H 168: 0.00 0.00 0.00; O 90: 0.88 0.43 0.11; O 133: -1.38 -0.72 -0.91; In 9: 2.44 -0.72 -0.74; In 26: 0.77 2.56 0.32; In 2: -1.24 1.30 -2.05; Zn 63: -0.47 -2.35 -1.61; O 151: -1.16 2.61 -0.51; Ga 40: -2.81 -1.03 0.22; O 141: -2.87 0.30 1.55; O 160: 1.49 -2.45 -1.61; O 162: -0.65 1.56 3.13; O 118: 0.27 1.11 -3.47; O 127: 1.72 2.97 -1.55; O 78: 3.17 -1.89 0.76; Ga 37: -2.03 0.34 3.17; O 112: 2.83 -0.20 -2.81; O 150: 3.88 0.80 -0.55", "about_this_form": ["This form is a minimum in r²SCAN, but not in HSE06. Relaxing it in HSE06 in our DFT code led to another structure, with a move of 0.6 Å. All values here, HSE06's included, are at r²SCAN's structure."], "atoms": [{"line": "O 1s of atom 90", "is": "a hydroxyl's O", "neighbours_(and_how_many_O_each_metal_has)": "In at 2.12 Å (5 O), In at 2.14 Å (5 O); H at 0.981 Å", "from_the_defect_Å": 0.98, "in_the_perfect_film": "In at 2.09 Å (5 O), In at 2.10 Å (5 O), In at 2.15 Å (5 O)", "moved_from_there_Å": 0.55, "initial-state_shift_in_r²SCAN_eV": 0.7, "of_which_the_change_from_the_perfect_film_eV": 0.69, "shift_with_the_hole_eV": {"r²SCAN": 1.43, "LAK": 1.58, "HSE06": 1.46}}, {"line": "In 3d of atom 2", "is": "the most changed metal within 4 Å", "neighbours": "O at 2.02, 2.07, 2.08, 2.22 and 2.33 Å; nearest metal Zn at 2.99 Å", "from_the_defect_Å": 2.72, "in_the_perfect_film": "O at 2.06, 2.14, 2.15, 2.16 and 2.17 Å; nearest metal Zn at 2.94 Å", "moved_from_there_Å": 0.51, "initial-state_shift_in_r²SCAN_eV": 0.04, "of_which_the_change_from_the_perfect_film_eV": -0.13, "shift_with_the_hole_eV": {"r²SCAN": 0.01, "LAK": 0.02, "HSE06": 0.02}}], "other_atoms_within_4_Å": {"columns": "the atom (and its neighbours), its distance from the defect in Å, its initial-state shift in r²SCAN, and the change in that from the perfect film, in eV", "rows": ["O 133 (InGaZn, was InGaZn2) 1.80 0.54 -0.11", "In 9 (5 O) 2.65 -0.23 -0.08", "In 26 (5 O) 2.69 0.03 -0.12", "Zn 63 (4 O) 2.88 0.25 -0.04", "O 151 (In2Zn, was In3Zn) 2.90 -0.08 -0.13", "Ga 40 (4 O) 3.00 0.36 -0.05", "O 141 (InGa2) 3.28 0.57 -0.17", "O 160 (In2Zn2) 3.28 0.31 -0.05", "O 162 (InGaZn) 3.56 0.20 0.00", "O 118 (InGaZn2) 3.65 0.20 -0.20", "O 127 (In2Zn2) 3.76 -0.19 0.01", "O 78 (InGaZn) 3.77 -0.37 -0.08", "Ga 37 (4 O) 3.78 0.25 -0.03", "O 112 (In2Zn2) 3.99 -0.10 -0.02", "O 150 (In2GaZn) 4.00 -0.19 0.00"]}, "initial-state_shifts_in_r²SCAN_of_the_cell's_95_O_other_than_a_hydroxyl's": {"mean_change_from_the_perfect_film_of_the_10_within_4_Å_eV": -0.08, "greatest_eV": {"here": 0.93, "at_the_same_sites_in_the_perfect_film": 1.0}, "number_over_+0.8_eV": {"here": 2, "at_the_same_sites_in_the_perfect_film": 3}}, "rough_addition_to_the_shifts_beside_the_defect_if_it_were_alone,_with_no_background_or_free_carriers,_as_a_point_charge_in_the_film's_calculated_static_permittivity_eV": 0.19, "mean_seconds_for_one_hole_on_16_vCPUs,_with_the_last_two_starting_from_r²SCAN's_orbitals": {"the start in PBEsol": 216, "r²SCAN": 377, "LAK": 504, "HSE06": 2656}, "run_times": ["r²SCAN ground state, with core levels and field gradients, in VASP, 2 runs (168 to 169 atoms): 442 to 914 s each on 16 vCPUs (AMD EPYC, Intel Xeon).", "single points with a core hole in r²SCAN, then LAK, then HSE06, in VASP, 2 runs (169 atoms): 3,472 to 4,039 s each on 16 vCPUs (AMD EPYC).", "LAK ground state, with core levels and field gradients, in VASP (169 atoms): 592 s on 16 vCPUs (AMD EPYC).", "HSE06 ground state, with core levels and field gradients, in VASP (169 atoms): 4,366 s on 16 vCPUs (AMD EPYC)."]}